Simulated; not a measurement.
{"reaction": "WBr3 → WBr2 + Br", "what": "Loss of Br from tungsten tribromide as a radical, in the gas", "about": "Each species is calculated as one uncharged molecule in vacuum, in its lowest form found, whatever its form in a real solid, liquid or vapour. Molecules are chosen to fill series, and some have never been made.", "series": ["Loss of Br from MBr3 as a radical, in the gas", "Loss of X from WX3 as a radical, in the gas", "Loss of Br from WBrₙ as a radical, in the gas"], "method": {"program": "The DFT code, in Gaussian basis sets, with all electrons and scalar relativity (X2C).", "structures": "Shapes, conformers and spins were searched with the learned potential OrbMol-v2. The lowest few of each spin were then relaxed in PBE0-D3(BJ), which also gave the harmonic vibrations. That used x2c-TZVPPall on C and H, and the energies' basis on other atoms.", "energies": "Single points on those structures, each with a search for lower electronic states, in x2c-TZVPPall (quadruple zeta from K on) with added diffuse functions, and with no counterpoise correction. Open shells are unrestricted, and so is a singlet where that lowers it. Each species has the spin that is lowest in ωB97M-V, which is the main method. ωB97M(2) is a double hybrid. Its second-order term can fail badly for a partly filled d shell, above all in the first row.", "CCSD(T)": "On restricted Hartree–Fock orbitals, in x2c-TZVPPall, plus MP2's change on going to x2c-QZVPPall with added diffuse functions. Hf to Hg instead have cc-pwCVTZ-PP and cc-pwCVQZ-PP, with core potentials. The valence is correlated, with any shells just under it, and the rest is frozen. It isn't extrapolated to a complete basis.", "thermal_terms": "An ideal gas at 1 bar, of rigid rotors with PBE0-D3(BJ)'s unscaled harmonic vibrations. The entropy of modes under about 100 cm⁻¹ is damped by Grimme's formula. Only one conformer counts, so entropies and free energies of floppy molecules are rough. All the methods share these terms, and the spin–orbit shift.", "charges_and_bond_orders": "Intrinsic charges and spin populations come from the DFT code's own form of intrinsic atomic orbitals, and bond orders are Wiberg–Mayer indices in similar orbitals.", "spin_orbit_coupling": "Its shift is that of self-consistent two-component PBE0, in a triple-zeta basis with spin–orbit core potentials on heavy atoms. A light degenerate radical has its first-order lowering instead, and a free F, Cl or Br atom has its hydride's shift plus that lowering (an atom's from the DFT code's built-in PBE atom)."}, "check_against_measurements": "On 30 measured transition metals' bond enthalpies (nearly all to F, Cl or methyl, and none of them to Zr or Hf), ωB97M-V is off by a mean of 18 kJ/mol (4.8%), and passes the marks that were set beforehand. Its changes between like molecules are 23% off, and 47 of the 49 clear ones have the right sign. The other methods' mean errors are PBE0-D3(BJ) 3.7%, r²SCAN-D4 6.2%, ωB97M(2) 5.3%, CCSD(T) 3.8% on 25. CCSD(T)'s leaves out 1 case with a free Cu atom or opposed spins, withheld by a rule made after this check showed that such values can be far off.", "check_of_the_search": "Of 139 random reactions that were searched again, with 2.5 times the effort and other random starts, 0 of 263 species and 2 of 32 saddles came out over 4 kJ/mol lower. The largest fall in a barrier was 41 kJ/mol (13%). The reaction enthalpies moved by a mean of 0.1 kJ/mol (0.04%). That leaves out 1 whose repeat hadn't ended.", "doubts": ["Some of these results are doubtful; see the notes after them."], "products_less_reactants": {"enthalpy_at_298_K_kJ_per_mol": {"ωB97M-V": 354.2, "PBE0-D3(BJ)": 363.6, "r²SCAN-D4": 370.9, "ωB97M(2)": 367.7, "CCSD(T)": 361.2}, "agreement": "The 5 values agree on its sign. They span 17 kJ/mol, or 5% of ωB97M-V's.", "its_parts_kJ_per_mol": {"ωB97M-V electronic energy": 372.7, "spin–orbit shift": -16.8, "PBE0-D3(BJ) zero-point energy": -2.7, "heating to 298 K": 1.0}, "PBE0-D3(BJ)_entropy_at_298_K_J_per_mol_K": 138, "ωB97M-V_Gibbs_energy_at_1_bar_kJ_per_mol": {"298 K": 313, "500 K": 284, "700 K": 254}, "D3(BJ)_dispersion's_part_of_PBE0's_value_kJ_per_mol": 7.9}, "the_broken_bond_in_PBE0-D3(BJ)": {"ligand": "Br", "distances_Å": {"W–Br": 2.38}, "bond_order": 1.03, "relaxed_force_constant_N_per_m": 247, "ligand's_intrinsic_charge_e": -0.28, "ligand's_Bader_charge_e": -0.47, "electronic_energy_to_part_the_unrelaxed_fragments_kJ_per_mol": 390, "their_relaxation_afterwards_kJ_per_mol": {"the rest": -9, "the ligand": 0}}, "ceilings_on_the_rate": {"method": "A rough ceiling, as no path was searched: the equilibrium constant, times the rate at which the two products would rejoin if every collision of hard spheres 5 Å across did so, and at most kT/h. A barrier to rejoining, a change of spin or the need to line up makes the real rate lower, perhaps by powers of ten. It's the forward rate alone, in the high-pressure limit, so a small molecule at a reactor's pressure can be far slower, and a surface far faster. The rates aren't checked against measurements, and an error of 10 kJ/mol changes one 8-fold at 300 °C. The methods share their entropies, whose error can be tenfold too, and isn't in the spread.", "200 °C": {"log10_of_the_rate_per_s": {"ωB97M-V": -22.1, "PBE0-D3(BJ)": -23.1, "r²SCAN-D4": -23.9, "ωB97M(2)": -23.6, "CCSD(T)": -22.8}, "spread_across_methods_in_powers_of_ten": 1.8, "in_ωB97M-V": {"set_by": "the products' parting", "ΔH_kJ_per_mol": 354, "log10_of_the_prefactor_of_exp(−ΔH/RT)_per_s": 17.0}}, "300 °C": {"log10_of_the_rate_per_s": {"ωB97M-V": -15.2, "PBE0-D3(BJ)": -16.1, "r²SCAN-D4": -16.8, "ωB97M(2)": -16.5, "CCSD(T)": -15.9}, "spread_across_methods_in_powers_of_ten": 1.5, "in_ωB97M-V": {"set_by": "the products' parting", "ΔH_kJ_per_mol": 353, "log10_of_the_prefactor_of_exp(−ΔH/RT)_per_s": 17.0}}, "400 °C": {"log10_of_the_rate_per_s": {"ωB97M-V": -10.4, "PBE0-D3(BJ)": -11.2, "r²SCAN-D4": -11.7, "ωB97M(2)": -11.5, "CCSD(T)": -11.0}, "spread_across_methods_in_powers_of_ten": 1.3, "in_ωB97M-V": {"set_by": "the products' parting", "ΔH_kJ_per_mol": 353, "log10_of_the_prefactor_of_exp(−ΔH/RT)_per_s": 17.0}}}, "species": [{"species": "WBr3", "name": "tungsten tribromide", "formula": "Br3W", "spin": "quartet", "⟨S²⟩_in_ωB97M-V": 3.765, "spins_tried": ["doublet", "quartet"], "electronic_energies_of_other_low_spins_over_this_one_kJ_per_mol": {"broken-symmetry doublet (a mixture of spins, with ⟨S²⟩ = 1.60 in ωB97M-V)": {"ωB97M-V": 52.6, "PBE0-D3(BJ)": 59.4, "r²SCAN-D4": 43.6, "ωB97M(2)": 54.6}}, "starts_relaxed": {"by the learned potential": 34, "by DFT, until clearly higher": 10}, "in_PBE0-D3(BJ)": {"bonds_to_the_centre": [{"ligand": "Br", "count": 3, "distances_Å": {"W–Br": 2.38}, "bond_order": 1.03, "relaxed_force_constant_N_per_m": 247, "ligand's_intrinsic_charge_e": -0.28}], "angles_degrees": {"Br–W–Br": [120]}, "centre's_charge_e": {"intrinsic": 0.83, "Bader": 1.43}, "centre's_intrinsic_spin_population": 2.94, "dipole_moment_D": 0.0, "highest_filled_level_eV": -6.51, "orbital_gap_eV": 3.42, "zero_point_energy_kJ_per_mol": 6.1, "entropy_at_298_K_J_per_mol_K": 377, "strongest_harmonic_infrared_bands_[cm⁻¹,km/mol]": [[295, 75]], "atoms_Å": "W 0.000 0.000 0.000; Br -0.487 1.140 -2.031; Br -1.677 -0.223 1.673; Br 2.167 -0.914 0.361"}}, {"species": "WBr2", "name": "tungsten dibromide", "formula": "Br2W", "spin": "quintet", "⟨S²⟩_in_ωB97M-V": 6.015, "spins_tried": ["singlet", "triplet", "quintet"], "electronic_energies_of_other_low_spins_over_this_one_kJ_per_mol": {"triplet": {"ωB97M-V": 19.4, "PBE0-D3(BJ)": 57.5, "r²SCAN-D4": 59.5, "ωB97M(2)": 20.4}, "broken-symmetry singlet (a mixture of spins, with ⟨S²⟩ = 1.00 in ωB97M-V)": {"ωB97M-V": 53.6, "PBE0-D3(BJ)": 81.1, "r²SCAN-D4": 58.8, "ωB97M(2)": 56.5}}, "starts_relaxed": {"by the learned potential": 30, "by DFT, until clearly higher": 9}, "in_PBE0-D3(BJ)": {"bonds_to_the_centre": [{"ligand": "Br", "count": 2, "distances_Å": {"W–Br": 2.399}, "bond_order": 0.98, "relaxed_force_constant_N_per_m": 227, "ligand's_intrinsic_charge_e": -0.35}], "angles_degrees": {"Br–W–Br": [144]}, "centre's_charge_e": {"intrinsic": 0.7, "Bader": 1.05}, "centre's_intrinsic_spin_population": 3.97, "dipole_moment_D": 1.27, "highest_filled_level_eV": -6.07, "orbital_gap_eV": 2.59, "zero_point_energy_kJ_per_mol": 3.4, "entropy_at_298_K_J_per_mol_K": 340, "strongest_harmonic_infrared_bands_[cm⁻¹,km/mol]": [[243, 3], [283, 59]], "atoms_Å": "W 0.000 0.000 0.000; Br 1.866 1.422 -0.502; Br -2.320 -0.382 -0.475"}}, {"species": "Br", "name": "bromine atom", "formula": "Br", "smiles": "[Br]", "spin": "doublet", "⟨S²⟩_in_ωB97M-V": 0.752}], "notes_on_the_results": {"doubts": ["In ωB97M-V the triplet of WBr2 is only 19 kJ/mol higher, which is too little to be sure of its spin."]}, "run_times": ["search over shapes, conformers and spins, with the learned potential OrbMol-v2, 2 runs (3 to 4 atoms): 13 to 24 s each on 4 vCPUs (AMD EPYC).", "PBE0-D3(BJ) relaxations and vibrations, in the DFT code, 3 runs (1 to 4 atoms): 7 to 4,060 s each on 4 vCPUs (AMD EPYC, Intel Xeon).", "single points in four functionals, with PBE0's charges and bond orders, in the DFT code, 6 runs (1 to 4 atoms): 12 to 533 s each on 4 vCPUs (AMD EPYC, Intel Xeon).", "PBE0 single points without and with spin–orbit coupling, in the DFT code, 3 runs (2 to 4 atoms): 3 to 64 s each on 4 vCPUs (AMD EPYC).", "CCSD(T) in a triple-zeta basis, and MP2 in a quadruple-zeta one, in the DFT code (4 atoms): 340 s on 16 vCPUs (AMD EPYC).", "CCSD(T) in a triple-zeta basis, and MP2 in a quadruple-zeta one, in the DFT code (3 atoms): 112 s on 8 vCPUs (AMD EPYC).", "CCSD(T) in a triple-zeta basis, and MP2 in a quadruple-zeta one, in the DFT code (1 atoms): 4 s on 4 vCPUs (AMD EPYC).", "PBE0-D3(BJ) single points of the two unrelaxed fragments, in the DFT code (3 atoms): 28 s on 4 vCPUs (AMD EPYC)."]}